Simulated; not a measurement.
{"formula": "BiCrSe3", "space_group": "P2_1/m", "property": "band gap", "method": {"name": "HSE06, without phonons or spin–orbit coupling, but for the values that name the coupling", "program": "dft", "known_error": "In our tests on 44 magnetic insulators of 3d metals, HSE06 missed the measured gap, mostly an edge of absorption, by 0.7 eV on average, and was usually too wide."}, "notes": ["The least direct gap is taken within one spin.", "HSE06's band edges were sought on its k-mesh, at points where the ground state's bands lie at or near their edges, and where its own levels pointed to a narrower gap. So a place that symmetry doesn't fix is usually taken from those bands, and is only rough.", "HSE06 can open a false gap in a magnetic chalcogenide, pnictide or intermetallic compound of V, Cr, Fe, Co or Ni that is really a metal, or make a real gap far too wide: in one of our tests three times the measured one.", "That is with the moments along c, and is only an estimate, since a magnet's band edges may be other states in the two methods.", "Coordinates of k are in the reciprocal axes of the conventional cell.", "The remaining notes are on the crystal's structure and ground state.", "r²SCAN+rVV10 can choose the wrong magnetic order, or give one to a crystal that really has none."], "caution": "The crystal's structure or ground state is in some doubt; see the notes after the results.", "structure": {"cell": {"a": 6.866, "b": 3.844, "c": 9.473, "beta": 90.4}, "sites": [["Bi", "2e", 0.0803, 0.25, 0.2009], ["Cr", "2e", 0.4256, 0.25, 0.8296], ["Se", "2e", 0.125, 0.25, 0.6557], ["Se", "2e", 0.4416, 0.25, 0.3244], ["Se", "2e", 0.704, 0.25, 0.0123]], "relaxed_in": "r²SCAN+rVV10", "starting_structure": "a calculated one from the Alexandria database"}, "values": {"band_gap_eV": 0.65, "gap_type": "between opposite spins", "valence_top_at": "zone-boundary point k = (0.5, 0, 0)", "conduction_bottom_at": "near k = (0.3, 0, −0.19)", "least_direct_gap_eV": 0.67, "least_direct_gap_at": "near k = (0.31, 0.01, −0.15)", "band_gap_with_spin_orbit_eV": 0.54}, "ground_state": {"method": "r²SCAN+rVV10", "program": "dft", "energy_above_hull_meV_per_atom": 60, "band_gap_eV": 0.35, "band_gap_with_spin_orbit_eV": 0.25, "magnetic_order": "ferromagnetic"}, "notes_on_the_results": {"notes": ["The valence top is in the minority spin, and the conduction bottom in the other.", "At their nearest, the two edges' k-points lie 0.22 Å⁻¹ apart.", "The gap with spin–orbit coupling is HSE06's, less the 0.11 eV that the coupling takes from the gap in r²SCAN+rVV10 on this structure.", "The coupling changes the ground state's gap by at most a third, and on average narrows its direct gaps by under a third of the least one, so the bands are taken not to be inverted by it.", "The remaining notes are on the crystal's structure and ground state.", "The crystal lies 60 meV per atom above another structure of this formula, one built by analogy with a form of CrSbSe₃, in space group Pnma."]}, "run_times": {"this_property": ["HSE06 single point with band energies, 2 runs (10 atoms, 30 k-points, bands at 13 k-points, spin-polarised): 46 to 61 s each on 16 vCPUs (AMD EPYC).", "PBEsol+U single point, 6 runs (10 atoms, 12 k-points, spin-polarised): 6 to 11 s each on 4 vCPUs (AMD EPYC), summing to 54 s.", "PBEsol+U search for the lowest filling of the orbitals (10 atoms, 12 k-points, spin-polarised, light settings): 7 s on 4 vCPUs (AMD EPYC).", "Together these used 33 vCPU-minutes."]}}